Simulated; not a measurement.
{"formula": "Ir5Pd", "space_group": "Cmmm", "property": "plasma frequency and Fermi velocity", "method": {"name": "r²SCAN", "program": "The DFT code and BoltzTraP2 26.3.1", "known_error": "In our tests on 28 metals, its plasma frequencies missed the measured ones by 13% in the median and were mostly too high, most of all in the magnets Fe and FeSn, at 1.7 and 2.6 times the measured."}, "notes": ["BoltzTraP2 interpolated the bands from 2621 irreducible k-points. The sums over the Fermi surface are at 300 K, without spin–orbit coupling. The plasma frequency is Drude's, unscreened. All electrons are taken to have one mean free path λ, which isn't calculated. Correlations that make electrons heavier are left out."], "structure": {"cell": {"a": 3.848, "b": 11.596, "c": 3.847}, "sites": [["Ir", "2a", 0, 0, 0], ["Ir", "4i", 0, 0.3314, 0], ["Ir", "4j", 0, 0.1715, 0.5], ["Pd", "2c", 0.5, 0, 0.5]], "relaxed_in": "r²SCAN", "starting_structure": "a calculated one from the Alexandria database"}, "values": {"plasma_frequency_eV": 7.08, "rms_fermi_velocity_1e5_m_per_s": 5.17, "resistivity_times_mean_free_path_1e-16_ohm_m2": 5.5, "lowest_plasma_frequency_eV": 6.04, "highest_plasma_frequency_eV": 7.76, "resistivity_times_mean_free_path_along_best_axis_1e-16_ohm_m2": 4.73, "resistivity_times_mean_free_path_along_worst_axis_1e-16_ohm_m2": 7.09}, "ground_state": {"method": "r²SCAN", "program": "dft", "energy_above_hull_meV_per_atom": 91, "magnetic_order": "none"}, "notes_on_the_results": {"notes": ["The plasma frequency is 7.76 eV along c, 7.31 along a and 6.04 along b, with a root mean square of 7.08. On their own k-mesh, these sums have 1.02 states per eV and atom at the Fermi level.", "The resistivity times λ is 4.73 × 10⁻¹⁶ Ω m² along c, 5.18 along a and 7.09 along b, with a harmonic mean of 5.50."]}, "run_times": {"this_property": ["r²SCAN single point with band energies, 4 runs (6 atoms, 540 k-points): from 11 s (bands at 156 k-points) to 30 s (bands at 320 k-points) on 4 vCPUs, summing to 97 s.", "r²SCAN single point with band energies, 4 runs (6 atoms, 540 k-points): from 8 s (bands at 375 k-points) to 11 s (bands at 1,310 k-points) on 16 vCPUs, summing to 40 s.", "BoltzTraP2, band interpolation and Boltzmann transport, 4 runs (6 atoms, 9 bands): from 10 s (156 irreducible k-points) to 59 s (2,621 irreducible k-points) on 4 vCPUs (AMD EPYC), summing to 98 s.", "Together these used 24 vCPU-minutes."]}}